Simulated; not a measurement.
{"formula": "Eu(SeO3)Br", "space_group": "Pnma", "property": "band gap", "method": {"name": "HSE06, without phonons or spin–orbit coupling", "program": "dft", "known_error": "We have no test on trivalent europium, whose empty 4f level may set the gap, and in our tests on three chalcogenides of divalent europium, whose gaps start from 4f levels, HSE06 was 1 to 1.5 eV narrower than the measured gap."}, "notes": ["Whether the gap is direct is judged in the zone of the magnetic cell, which is twice as large as the crystal's primitive cell and folds its bands.", "HSE06 with spin–orbit coupling isn't set up here for magnets.", "Spin–orbit coupling, which is left out, splits a partly filled f shell, and may change this gap markedly.", "The remaining notes are on the crystal's structure and ground state.", "r²SCAN puts Eu's filled 4f levels too high, which narrows the gap of a compound of divalent Eu or closes it, and its volume can be 5% too small. It also binds trivalent Eu too weakly, by about 0.6 eV for each Eu atom beyond its usual error, in our test against measurement.", "r²SCAN can choose the wrong magnetic order, or give one to a crystal that really has none."], "caution": "The crystal's structure or ground state is in some doubt; see the notes after the results.", "structure": {"cell": {"a": 7.508, "b": 7.079, "c": 9.171}, "sites": [["Eu", "4c", 0.1126, 0.25, 0.0295], ["Se", "4c", 0.2222, 0.25, 0.6352], ["Br", "4c", 0.4644, 0.25, 0.1737], ["O", "4c", 0.2612, 0.25, 0.8156], ["O", "8d", 0.1368, 0.575, 0.0738]], "relaxed_in": "r²SCAN", "starting_structure": "a guess, made by putting other elements into another crystal's structure, and relaxing or resizing it with learned potentials"}, "values": {"band_gap_eV": 2.26, "gap_type": "direct", "least_direct_gap_eV": 2.26, "band_gap_with_spin_orbit_eV": null}, "ground_state": {"method": "r²SCAN", "program": "dft", "energy_above_hull_meV_per_atom": 0, "band_gap_eV": 0.39, "magnetic_order": "antiferromagnetic", "kind_of_order_is_decided_in_this_method": false}, "notes_on_the_results": {"notes": ["The remaining notes are on the crystal's structure and ground state.", "Its Eu has a moment of about 6 μB, which marks it as trivalent, or nearly so. The real trivalent ion has no moment in its ground state, since its orbital moment, which is left out here, cancels its spin. r²SCAN also puts its one empty majority-spin 4f level at or just above the Fermi level, which closes any real gap or makes it far too narrow.", "The magnetic order is undecided, since the states that were compared may fill their orbitals differently.", "In its magnetic order, a distortion strains the crystal by up to 0.2% and shifts atoms by up to 0.03 Å, which is averaged out in the structure that is given."]}, "run_times": {"this_property": ["HSE06 single point with band energies (48 atoms, 9 k-points, bands at 2 k-points, spin-polarised): 2.3 min on 32 vCPUs (Intel Xeon)."]}}